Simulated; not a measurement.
{"formula": "TlLaP2Se6", "space_group": "P2_1/c", "property": "spin–orbit splittings at the band edges", "method": {"name": "r²SCAN with spin–orbit coupling", "program": "dft", "known_error": "In our tests on 11 semiconductors with no atom heavier than tellurium, r²SCAN's split-off energies were typically 5% under the measured ones (in Carrier and Wei, arXiv:cond-mat/0403409), while its gaps are usually too narrow, and its spin splittings have had only one test against measurement (Sakano et al., arXiv:1205.3005)."}, "notes": ["The bands, and so the gap, were made self-consistent with spin–orbit coupling, with no atom moved.", "The crystal has an inversion, which with time reversal keeps every level twofold, so no band's spins are split.", "Coordinates of k are in the reciprocal axes of the conventional cell.", "The remaining notes are on the crystal's structure and ground state.", "The gap in r²SCAN+rVV10 is typically 20 to 30% too narrow, by our tests."], "caution": "The crystal's structure or ground state is in some doubt; see the notes after the results.", "values": {"r²SCAN_gap_without_the_coupling_eV": 2.09, "r²SCAN_gap_with_the_coupling_eV": 2.07, "valence_top_at": "near k = (0.5, 0.08, 0)", "conduction_bottom_at": "near k = (0, 0.17, 0.17)", "valence_spin_splitting_meV": 0, "valence_spin_splitting_coefficient_α_eV_Å": 0, "conduction_spin_splitting_meV": 0, "conduction_spin_splitting_coefficient_α_eV_Å": 0}, "structure": {"cell": {"a": 12.327, "b": 7.774, "c": 11.921, "beta": 110.02}, "sites": [["Tl", "4e", 0.1302, 0.0924, 0.3759], ["La", "4e", 0.3479, 0.6042, 0.5944], ["P", "4e", 0.2047, 0.6177, 0.265], ["P", "4e", 0.3198, 0.0988, 0.7526], ["Se", "4e", 0.1037, 0.5181, 0.3673], ["Se", "4e", 0.1219, 0.7091, 0.082], ["Se", "4e", 0.2064, 0.2101, 0.1372], ["Se", "4e", 0.3271, 0.6863, 0.8638], ["Se", "4e", 0.4071, 0.1945, 0.935], ["Se", "4e", 0.4452, 0.5219, 0.1816]], "relaxed_in": "r²SCAN+rVV10", "starting_structure": "a calculated one from the Materials Project"}, "ground_state": {"method": "r²SCAN+rVV10", "program": "dft", "energy_above_hull_meV_per_atom": 0, "magnetic_order": "none"}, "notes_on_the_results": {"notes": ["Without the coupling, neither edge is a threefold level that lies clear of the other bands, so no split-off energy is given.", "The remaining notes are on the crystal's structure and ground state.", "Learned potentials relaxed some other structures of this formula and put them higher, and DFT didn't calculate them, so one may still be lower."]}, "run_times": {"this_property": ["r²SCAN single point, 2 runs (40 atoms): 12 s (12 k-points) and 29 s (36 k-points) on 16 vCPUs (Intel Xeon).", "r²SCAN single point with band energies, 3 runs (40 atoms, 12 k-points): from 56 s (bands at 50 k-points) to 78 s (bands at 58 k-points) on 16 vCPUs (Intel Xeon), summing to 3.3 min.", "r²SCAN+SOC single point with band energies (40 atoms, 12 k-points, with a search for the band edges over many further k-points): 1.9 min on 16 vCPUs (Intel Xeon).", "Together these used 94 vCPU-minutes."]}}